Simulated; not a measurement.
{"formula": "ZnW2O6", "space_group": "Cc", "property": "effective masses", "method": {"name": "r²SCAN+U without spin–orbit coupling or phonons, as the bare bands' conductivity masses, averaged over each edge's carriers at 300 K", "program": "The DFT code and BoltzTraP2 26.3.1"}, "notes": ["A carrier's mass is the harmonic mean over directions.", "The distance to the next band is the least at one k-point, among the states within 0.1 eV of the edge.", "A density-of-states mass is that of one band with both spins which would hold as many carriers.", "Spin–orbit coupling on its heavy atoms can change the masses markedly.", "The moments are held in their order, which a real crystal may have lost at 300 K. Another order, even of nearly the same energy, can halve or double a heavy mass.", "These masses can depend strongly on the U, and with the same U two codes differed by a quarter in one of our tests. Real carriers in such a crystal may hop as small polarons, which are left out.", "Coordinates of k are in the reciprocal axes of the conventional cell.", "The remaining notes are on the crystal's structure and ground state.", "The gap in r²SCAN+U may be too narrow, but a U on Mo or W can also open a gap in a crystal that is really a metal.", "The magnetic orders were compared without spin–orbit coupling, which is strong on W, and can change which is lowest.", "r²SCAN+U can choose the wrong magnetic order, or give one to a crystal that really has none.", "A U can give moments to a compound with one d electron that really has none, as it does the metal SrVO₃, and VO₂, whose ions really pair.", "With a U, an order of the d orbitals can distort a crystal far more than it really does."], "caution": "Some of these results are doubtful; see the notes after them.", "values": {"electron_mass_mₑ": 2.1, "electron_masses_by_direction_mₑ": {"at 6° from c": 1.8, "along b": 2.1, "at 6° from the normal to the bc plane": 2.8}, "electron_density_of_states_mass_mₑ": 1.6, "effective_density_of_conduction_states_at_300_K_per_cm3": 5.1e+19, "conduction_bottom_at": "Γ", "distance_to_the_next_conduction_band_of_its_spin_eV": 0.14, "distance_to_the_conduction_bottom_of_the_other_spin_eV": 0.36, "hole_mass_mₑ": 5.8, "hole_masses_by_direction_mₑ": {"at 26° from a": 5.1, "along b": 5.4, "at 26° from the normal to the ab plane": 7.2}, "hole_density_of_states_mass_mₑ": 6.6, "effective_density_of_valence_states_at_300_K_per_cm3": 4.2e+20, "valence_top_at": "zone-boundary point k = (0, 1, 0)", "distance_to_the_next_valence_band_of_its_spin_eV": 0.0, "distance_to_the_valence_top_of_the_other_spin_eV": 0.01}, "structure": {"cell": {"a": 10.15, "b": 11.252, "c": 8.978, "beta": 123.74}, "sites": [["Zn", "4a", 0, 0.1228, 0], ["Zn", "4a", 0.0006, 0.3758, 0.501], ["W", "4a", 0.1022, 0.1296, 0.7409], ["W", "4a", 0.11, 0.3798, 0.2476], ["W", "4a", 0.3559, 0.1254, 0.2555], ["W", "4a", 0.3664, 0.3739, 0.7591], ["O", "4a", 0.0054, 0.4878, 0.3122], ["O", "4a", 0.0061, 0.2376, 0.8207], ["O", "4a", 0.1792, 0.2632, 0.6792], ["O", "4a", 0.1815, 0.2425, 0.1854], ["O", "4a", 0.1845, 0.4886, 0.6801], ["O", "4a", 0.1858, 0.005, 0.1901], ["O", "4a", 0.3085, 0.3733, 0.4961], ["O", "4a", 0.3125, 0.124, 0.0122], ["O", "4a", 0.42, 0.3743, 0.0023], ["O", "4a", 0.4261, 0.1222, 0.4923], ["O", "4a", 0.4917, 0.2391, 0.8108], ["O", "4a", 0.4958, 0.491, 0.3177]], "relaxed_in": "r²SCAN+U (U = 3 eV on W)", "starting_structure": "a calculated one from the Alexandria database"}, "ground_state": {"method": "r²SCAN+U", "program": "dft", "energy_above_hull_meV_per_atom": 105, "magnetic_order": "ferrimagnetic"}, "notes_on_the_results": {"notes": ["The remaining notes are on the crystal's structure and ground state.", "The crystal's relaxation began in space group Pmn2_1 with 18 atoms in the primitive cell, and didn't keep that symmetry.", "One compound that might be among its lowest competing phases, W₈O₂₁ (from the Materials Project, space group Pbam, with 116 atoms in its primitive cell), went uncalculated, so the energy above the hull may be too low."], "on_the_method": {"known_error": "We have no test on magnets or on bands as narrow as its holes', whose masses depend strongly on the functional and the U, and whose real carriers often hop as small polarons."}}, "run_times": {"this_property": ["r²SCAN+U single point with band energies, 7 runs (36 atoms, 96 k-points, spin-polarised): from 59 s (bands at 2 k-points) to 5.4 min (bands at 320 k-points) on 16 vCPUs (AMD EPYC), summing to 24 min.", "BoltzTraP2, band interpolation and Boltzmann transport (36 atoms, 10 bands, 585 irreducible k-points): 19 s on 4 vCPUs (Intel Xeon).", "Together these used 6.4 vCPU-hours."]}}